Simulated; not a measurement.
{"formula": "MgGa2TeS6", "space_group": "C2/c", "property": "effective masses", "method": {"name": "r²SCAN without spin–orbit coupling or phonons, as the bare bands' conductivity masses, averaged over each edge's carriers at 300 K", "program": "The DFT code and BoltzTraP2 26.3.1", "known_error": "In our tests against HSE06 with spin–orbit coupling, r²SCAN's mean masses were 8% off for the electrons of 12 semiconductors and 13% off for the holes of nine, which were mostly too light."}, "notes": ["A carrier's mass is the harmonic mean over directions.", "The distance to the next band is the least at one k-point, among the states within 0.1 eV of the edge.", "Spin–orbit coupling on its heavy atoms can change the masses markedly.", "Coordinates of k are in the reciprocal axes of the conventional cell.", "The remaining notes are on the crystal's structure and ground state.", "The gap in r²SCAN is typically 20 to 30% too narrow, by our tests."], "values": {"electron_mass_mₑ": 0.86, "electron_masses_by_direction_mₑ": {"along b": 0.58, "at 7° from [10−1]": 0.71, "at 27° from [101]": 2.9}, "electron_density_of_states_mass_mₑ": 2.5, "effective_density_of_conduction_states_at_300_K_per_cm3": 9.8e+19, "conduction_bottom_at": "near k = (0.49, 0, −0.16)", "distance_to_the_next_conduction_band_eV": 0.12, "hole_mass_mₑ": 1.3, "hole_masses_by_direction_mₑ": {"at 7° from [101]": 0.53, "at 24° from c": 3.7, "along b": 5.8}, "hole_density_of_states_mass_mₑ": 3.9, "effective_density_of_valence_states_at_300_K_per_cm3": 1.9e+20, "valence_top_at": "near k = (1.05, 0, −0.36)", "distance_to_the_next_valence_band_eV": 0.05}, "structure": {"cell": {"a": 12.417, "b": 10.744, "c": 6.735, "beta": 104.37}, "sites": [["Mg", "4e", 0, 0.0982, 0.25], ["Ga", "8f", 0.196, 0.4077, 0.2444], ["Te", "4e", 0, 0.7362, 0.25], ["S", "8f", 0.1072, 0.0937, 0.6362], ["S", "8f", 0.1368, 0.2206, 0.1112], ["S", "8f", 0.1366, 0.4304, 0.534]], "relaxed_in": "r²SCAN", "starting_structure": "a calculated one from the Alexandria database"}, "ground_state": {"method": "r²SCAN", "program": "dft", "energy_above_hull_meV_per_atom": 72, "magnetic_order": "none"}, "run_times": {"this_property": ["r²SCAN single point with band energies, 6 runs (20 atoms, 30 k-points): from 11 s (bands at 44 k-points) to 55 s (bands at 320 k-points) on 16 vCPUs, summing to 3.4 min.", "r²SCAN single point with band energies (20 atoms, 30 k-points, bands at 2 k-points): 16 s on 4 vCPUs (AMD EPYC).", "BoltzTraP2, band interpolation and Boltzmann transport (20 atoms, 6 bands, 658 irreducible k-points): 33 s on 4 vCPUs (AMD EPYC).", "Together these used 58 vCPU-minutes."]}}